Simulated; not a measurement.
{"formula": "Ba2Ti6O11N2", "space_group": "Cm", "property": "band gap under pressure", "method": {"name": "r²SCAN, from cells of slightly less and more volume with the shape and atoms relaxed, at 0 K", "program": "dft", "known_error": "In our tests of r²SCAN on nine mostly stiff crystals without moments, the gap's dE/d ln V was on average 1.0 eV from the measured one and its dE/dP 7 meV per GPa, though a soft crystal's error per GPa can be many times that."}, "notes": ["The remaining notes are on the crystal's structure and ground state.", "The gap in r²SCAN is typically 20 to 30% too narrow, by our tests."], "caution": "Some of these results are doubtful; see the notes after them.", "structure": {"cell": {"a": 15.221, "b": 3.918, "c": 9.153, "beta": 98.54}, "sites": [["Ba", "2a", 0, 0, 0], ["Ba", "2a", 0.1007, 0, 0.5428], ["Ti", "2a", 0.3035, 0, 0.9874], ["Ti", "2a", 0.3852, 0, 0.3248], ["Ti", "2a", 0.4328, 0, 0.6761], ["Ti", "2a", 0.6764, 0, 0.8675], ["Ti", "2a", 0.7252, 0, 0.1939], ["Ti", "2a", 0.7892, 0, 0.532], ["O", "2a", 0.2544, 0, 0.1976], ["O", "2a", 0.3127, 0, 0.5251], ["O", "2a", 0.3874, 0, 0.8526], ["O", "2a", 0.427, 0, 0.1545], ["O", "2a", 0.4799, 0, 0.4708], ["O", "2a", 0.5491, 0, 0.7625], ["O", "2a", 0.6231, 0, 0.0645], ["O", "2a", 0.687, 0, 0.3836], ["O", "2a", 0.7191, 0, 0.6717], ["O", "2a", 0.8534, 0, 0.3375], ["O", "2a", 0.9146, 0, 0.6504], ["N", "2a", 0.19, 0, 0.8693], ["N", "2a", 0.79, 0, 0.0114]], "relaxed_in": "r²SCAN", "starting_structure": "a calculated one from the Materials Project"}, "values": {"gap_slope_with_pressure_meV_per_GPa": null, "gap_slope_with_log_volume_eV": null, "least_direct_gap_slope_with_log_volume_eV": null, "hydrostatic_bulk_modulus_GPa": 140}, "ground_state": {"method": "r²SCAN", "program": "dft", "energy_above_hull_meV_per_atom": 17, "band_gap_eV": 2.19, "magnetic_order": "none"}, "notes_on_the_results": {"notes": ["With 2% less and more volume (steps of 0.02 in ln V), and the shape and atoms relaxed, the pressure changes by +2.93 and −2.66 GPa, which is a bulk modulus of 140 GPa. Each 1% of volume changes a by 0.53%, b by 0.18% and c by 0.32%, and the angles too.", "The r²SCAN gap changes by −18 meV when squeezed and by +6 meV when stretched. Those make no single slope. The squeezed side alone gives a dE/d ln V of 0.90 eV and the stretched side 0.31, and neither counts as a result.", "The least direct gap changes by −24 meV when squeezed and by +16 meV when stretched. Those make no single slope. The squeezed side alone gives a dE/d ln V of 1.19 eV and the stretched side 0.79, and neither counts as a result."]}, "run_times": {"this_property": ["r²SCAN relaxation in a fixed cell, 7 runs (21 atoms, 144 k-points): from 35 s (4 steps) to 57 s (7 steps) on 16 vCPUs (AMD EPYC), summing to 5.5 min.", "r²SCAN single point with band energies, 3 runs (21 atoms, 36 k-points, bands at 32 k-points): 10 to 12 s each on 16 vCPUs (AMD EPYC), summing to 32 s.", "Together these used 97 vCPU-minutes."]}}